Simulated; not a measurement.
{"formula": "AsTeS2", "space_group": "P1", "property": "spontaneous polarisation and its reversal", "method": {"name": "r²SCAN+rVV10, with a search for a non-polar structure from which the Berry phase could be followed, at 0 K", "program": "The DFT code, with our own scripts for that search", "known_error": "In our tests on eight crystals a second program repeated the reference's energy within about 4 meV per atom, but those references all had sound paths to their crystals, and lay less than 200 meV per atom above them."}, "notes": ["The reference was relaxed with its symmetry held, and is given with its own axes, origin and order of sites.", "The search went on to far references, which take a large shear, or a shift of over 1.2 Å for some atom or 0.56 Å as a root mean square.", "Of two far references that were found, DFT was given only the one that a learned potential, PET-OMat, chose after relaxing each itself. No value here is the potential's.", "The values leave out spin–orbit coupling.", "The remaining notes are on the crystal's structure and ground state.", "Without spin–orbit coupling, a narrow gap in r²SCAN+rVV10 of a compound of Sb, Te, Hg or Tl can be too wide as well as too narrow."], "caution": "The crystal's structure or ground state is in some doubt; see the notes after the results.", "values": {"spontaneous_polarisation_μC_per_cm2": null, "switching_barrier_upper_bound_meV_per_atom": null, "polar_well_depth_upper_bound_meV_per_atom": 17.5, "ideal_switching_field_upper_bound_MV_per_cm": null, "reference_energy_above_the_crystal_meV_per_atom": 17.5, "reference_structure": {"space_group": "P-1", "cell": {"a": 4.451, "b": 5.732, "c": 8.785, "alpha": 93.28, "beta": 97.9, "gamma": 97.39}, "sites": [["As", "2i", 0.0834, 0.2615, 0.0672], ["Te", "2i", 0.0853, 0.2609, 0.484], ["S", "2i", 0.2507, 0.7988, 0.757], ["S", "2i", 0.267, 0.6513, 0.1285]]}}, "structure": {"cell": {"a": 4.69, "b": 5.939, "c": 8.719, "alpha": 89.66, "beta": 103.19, "gamma": 80.17}, "sites": [["As", "1a", 0, 0, 0], ["As", "1a", 0.5466, 0.5729, 0.9032], ["Te", "1a", 0.1505, 0.0388, 0.4336], ["Te", "1a", 0.3268, 0.5675, 0.4662], ["S", "1a", 0.1591, 0.5255, 0.7042], ["S", "1a", 0.2487, 0.6364, 0.0786], ["S", "1a", 0.58, 0.9339, 0.8266], ["S", "1a", 0.7599, 0.0536, 0.1997]], "relaxed_in": "r²SCAN+rVV10", "starting_structure": "a calculated one from the Alexandria database"}, "ground_state": {"method": "r²SCAN+rVV10", "program": "dft", "energy_above_hull_meV_per_atom": 63, "magnetic_order": "none"}, "notes_on_the_results": {"notes": ["No polarisation or barrier is given. The reference is a non-polar structure halfway to the reversed crystal, but it has no gap, or one under 0.15 eV, in r²SCAN+rVV10 (whose gaps are usually too narrow). Each atom is taken straight to a nearby place of its kind in the reversed copy, so routes on which a group turns far, and most on which layers slide, aren't tried.", "A far one, in space group C2/c, lies 113 meV per atom above the crystal. It gives no polarisation, since it has no gap, or one under 0.15 eV, in r²SCAN+rVV10 (whose gaps are usually too narrow).", "The remaining notes are on the crystal's structure and ground state.", "The crystal's relaxation moved far from the starting structure.", "Started from a learned potential's guess instead, DFT relaxes the crystal into another form, with space group P1 and 29.14 Å³ per atom, which is 13 meV per atom lower, and which the energy above the hull doesn't count."]}, "run_times": {"this_property": ["r²SCAN+rVV10 relaxation, 6 runs (8 atoms): from 13 s (48 k-points, 11 steps) to 34 s (520 k-points, 6 steps) on 16 vCPUs (AMD EPYC), summing to 2.1 min.", "r²SCAN+rVV10 single point with band energies, 3 runs (8 atoms, 112 k-points): from 7 s (bands at 15 k-points) to 13 s (bands at 324 k-points) on 16 vCPUs (AMD EPYC), summing to 29 s.", "The learned potential PET-OMat, screening of polarisation-switching paths (8 atoms, 2 paths): 14 s on 4 vCPUs (AMD EPYC).", "Together these used 43 vCPU-minutes."]}}